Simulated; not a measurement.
{"formula": "Ni3Sn(PO4)4", "space_group": "Pm", "property": "relaxed structure and formation energy", "method": {"name": "r²SCAN", "program": "dft", "known_error": "On oxides and halides in our tests, it missed measured formation enthalpies by 0.07 eV per atom and volumes by 1% on average. Its competing phases and elements may have used any of our builds. Put on one zero, their energies agreed within 0.13 meV per atom in nine of ten, but about one magnetic run in fifty ended in another state."}, "notes": ["A learned potential took the relaxation's first steps, and DFT finished it. No distortion of lower symmetry was looked for, except any that an order of spins or orbitals brings, so the crystal may be unstable against one.", "The values with spin–orbit coupling rest on a further run, with no atom moved and the spins started along c. All the others leave it out.", "The hull is built from a list of measured and predicted phases of these elements, in the same method. Most of those were relaxed by a learned potential and then loosely by DFT, which in a few left the potential's cell as it was.", "In our tests the cohesive energies of 22 transition metals missed by 0.4 eV per atom on average, and a compound carries its elements' errors in proportion.", "A label such as Ni1 counts that element's sites, in the structure's order.", "Its gap is called direct or indirect in the zone of the magnetic cell, which is twice as large as the crystal's primitive cell and folds its bands.", "r²SCAN can choose the wrong magnetic order, or give one to a crystal that really has none."], "caution": "Some of these results are doubtful; see the notes after them.", "structure": {"cell": {"a": 4.738, "b": 5.725, "c": 9.668, "beta": 90.48}, "sites": [["Ni", "1a", 0, 0, 0], ["Ni", "1a", 0.367, 0, 0.5003], ["Ni", "1b", 0.5069, 0.5, 0.9523], ["Sn", "1b", 0.8703, 0.5, 0.4492], ["P", "1a", 0.5422, 0, 0.8229], ["P", "1a", 0.8184, 0, 0.3069], ["P", "1b", 0.0516, 0.5, 0.1258], ["P", "1b", 0.311, 0.5, 0.6452], ["O", "1a", 0.1285, 0, 0.3371], ["O", "1a", 0.2215, 0, 0.8432], ["O", "1a", 0.5893, 0, 0.6687], ["O", "1a", 0.7543, 0, 0.1531], ["O", "1b", 0.1161, 0.5, 0.2822], ["O", "1b", 0.2611, 0.5, 0.7991], ["O", "1b", 0.6254, 0.5, 0.6162], ["O", "1b", 0.7304, 0.5, 0.1112], ["O", "2c", 0.1569, 0.2934, 0.568], ["O", "2c", 0.2015, 0.2888, 0.0577], ["O", "2c", 0.6614, 0.2086, 0.3819], ["O", "2c", 0.698, 0.2099, 0.8946]], "relaxed_in": "r²SCAN", "before_relaxation": {"source": "a calculated one from the Alexandria database", "space_group": "Pm", "cell": {"a": 4.863, "b": 5.85, "c": 9.947, "beta": 90.22}, "sites": [["Ni", "1a", 0, 0, 0], ["Ni", "1a", 0.3704, 0, 0.501], ["Ni", "1b", 0.4998, 0.5, 0.953], ["Sn", "1b", 0.88, 0.5, 0.4472], ["P", "1a", 0.5513, 0, 0.8203], ["P", "1a", 0.828, 0, 0.3122], ["P", "1b", 0.0544, 0.5, 0.1281], ["P", "1b", 0.3185, 0.5, 0.6386], ["O", "1a", 0.1341, 0, 0.34], ["O", "1a", 0.2385, 0, 0.8407], ["O", "1a", 0.6, 0, 0.6682], ["O", "1a", 0.7641, 0, 0.1624], ["O", "1b", 0.1233, 0.5, 0.2816], ["O", "1b", 0.2676, 0.5, 0.7879], ["O", "1b", 0.6288, 0.5, 0.6096], ["O", "1b", 0.7423, 0.5, 0.1132], ["O", "2c", 0.1675, 0.2957, 0.5622], ["O", "2c", 0.2015, 0.2935, 0.059], ["O", "2c", 0.6748, 0.206, 0.3862], ["O", "2c", 0.6998, 0.2065, 0.8905]]}}, "values": {"formation_energy_eV_per_atom": -1.888, "energy_above_hull_meV_per_atom": 72, "cohesive_energy_eV_per_atom": 5.06, "band_gap_eV": 0.4, "gap_is_direct": false, "least_direct_gap_eV": 0.42, "density_g_per_cm3": 4.27, "volume_Å3_per_atom": 10.93, "magnetic_order": "antiferromagnetic", "kind_of_order_is_decided_in_this_method": true, "net_moment_μB_per_formula_unit": 0.0, "formation_energy_with_spin_orbit_eV_per_atom": -1.887, "band_gap_with_spin_orbit_eV": 0.39, "dimensions_of_bonding": 3, "is_polar": true, "nearest_neighbours_Å": {"P–O": 1.5, "Ni–O": 1.85, "Sn–O": 2.0}, "neighbours": {"Ni1 and Ni3": "6 O at 1.85 to 2.15 Å [NiO₆ octahedron, uneven bonds, angles 68 to 115°]", "Ni2": "6 O (2 at 1.93, 2 at 2.06 and 2 at 2.17 Å) [NiO₆ octahedron, uneven bonds, angles 67 to 109°]", "Sn": "6 O (2 at 2.00, 2 at 2.04 and 2 at 2.13 Å) [SnO₆ octahedron, angles 67 to 109°]", "P1, P2, P3 and P4": "4 O at 1.50 to 1.59 Å", "O1, O2, O3, O4, O6 and O8": "1 P at 1.50 to 1.53 Å and 1 Ni at 1.85 to 1.93 Å (P–O–Ni 130 to 138°)", "O5 and O7": "1 P at 1.52 to 1.54 Å and 1 Sn at 2.00 Å (P–O–Sn 133 to 137°)", "O9 and O11": "1 P at 1.57 to 1.59 Å, 1 Ni at 2.06 to 2.17 Å and 1 Sn at 2.04 to 2.13 Å", "O10 and O12": "1 P at 1.55 to 1.57 Å and 2 Ni at 1.97 to 2.15 Å"}, "shortest_distances_of_other_pairs_Å": {"Ni–Ni": 3.72, "Ni–Sn": 3.74}, "lowest_mixture_of_other_formulas": [{"formula": "SnP2O7", "space_group": "P-1", "share_of_atoms": 0.417, "formation_energy_eV_per_atom": -2.238, "structure_is_from": "the Materials Project"}, {"formula": "Ni2O(PO4)", "space_group": "I4_1/amd", "share_of_atoms": 0.333, "formation_energy_eV_per_atom": -1.711, "structure_is_from": "the Materials Project"}, {"formula": "Ni2P2O7", "space_group": "P2_1/c", "share_of_atoms": 0.229, "formation_energy_eV_per_atom": -1.991, "structure_is_from": "the Materials Project"}, {"formula": "O2", "space_group": "C2/m", "share_of_atoms": 0.021, "formation_energy_eV_per_atom": -0.028, "structure_is_from": "the Materials Project"}], "energy_above_that_mixture_meV_per_atom": 72}, "notes_on_the_results": {"notes": ["In r²SCAN+U the crystal comes out ferromagnetic instead.", "Through their 6 O, Ni1 and Ni3 each share an edge with 1 P, and corners with 4 Ni (Ni–O–Ni 130 to 131°) and 4 P. Through its 6 O, Ni2 shares an edge with 1 P, and corners with 4 Sn and 4 P. Through its 6 O, Sn shares an edge with 1 P, and corners with 4 Ni and 4 P. Through its 4 O, each P shares edges with 0 to 1 Ni and 0 to 1 Sn, and corners with 2 to 4 Ni and 0 to 2 Sn.", "The formation energy is relative to ferromagnetic fcc Ni, grey Sn, black P (measured enthalpies usually start from red P or else from white P, which lies higher) and O₂ molecules.", "No other structure of this formula was found to lie lower.", "In its magnetic order, a distortion strains the crystal by up to 0.3% and shifts atoms by up to 0.07 Å, which is averaged out in the structure that is given. Before that averaging, Ni3 has 6 O at 1.86 to 2.22 Å; Ni1 has 6 O at 1.85 to 2.17 Å.", "Without a U, the gap in r²SCAN of a compound with moments on an open d shell can be several times too narrow."]}, "run_times": {"relaxation_and_ground_state": ["The learned potential PET-OMat, first guess at the structure, which DFT may not use (24 atoms): 12 s on 4 vCPUs (AMD EPYC).", "r²SCAN single point (24 atoms, 36 k-points, spin-polarised): 29 s on 4 vCPUs (AMD EPYC).", "r²SCAN single point, 39 runs: from 11 s (24 atoms, 108 k-points, light settings) to 4.3 min (48 atoms, 192 k-points, spin-polarised) on 16 vCPUs, summing to 32 min.", "r²SCAN relaxation, 6 runs (spin-polarised): from 30 s (24 atoms, 72 k-points, 7 steps) to 80 s (48 atoms, 36 k-points, 9 steps) on 16 vCPUs (AMD EPYC), summing to 5.6 min.", "r²SCAN single point with band energies, 3 runs (48 atoms, spin-polarised): from 50 s (36 k-points, bands at 15 k-points) to 6.5 min (192 k-points, bands at 185 k-points) on 16 vCPUs (AMD EPYC), summing to 12 min.", "r²SCAN+SOC single point with band energies (48 atoms, 36 k-points, bands at 15 k-points): 2.6 min on 16 vCPUs (AMD EPYC).", "Together these used 14 vCPU-hours."]}}